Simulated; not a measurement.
{"formula": "C40H32N2O4", "space_group": "P-1", "property": "orbital make-up of the electronic states", "method": {"name": "r²SCAN+rVV10, with Löwdin's projections of the states", "program": "our DFT code", "known_error": "In our tests on 61 crystals, our DFT code and VASP agreed within 0.05 eV on a centre and 1 point on a share nine times in ten, but another choice of orbitals often changes a share by 10 to 60% of itself, and typically moves a centre by 0.1 eV, or by 0.3 for an early metal's d and 0.7 for a metal's p."}, "notes": ["Our DFT code projects the states on free atoms' orbitals, made orthogonal by Löwdin's method, and our own script averages over energy, so counts and shares are approximate.", "A shell's centre is the mean energy of the middle 80% of its filled states, over all its element's atoms, and its marks are the means around their 10% and 90% points. Its count includes its share of the bonds, so a formally empty shell has one too.", "Energies are from the valence-band top, and states are counted down to −12 eV. A shell may have gaps between its marks, so its centre is a mean and needn't be a level. Weight in a distant band can pull a mark far out, and the centre too.", "The shares of the highest filled and the lowest empty state are means over any states that are degenerate with them. Those within 0.3 eV can differ, since a flatter band nearby can outweigh that state.", "The rest of the states lies in shells that aren't named, such as most elements' outer s, or in no orbital, as between the atoms.", "The remaining notes are on the crystal's structure and ground state.", "In a crystal of molecules, the gap in r²SCAN+rVV10 was typically 35 to 45% narrower than by G₀W₀ in our tests."], "caution": "Some of these results are doubtful; see the notes after them.", "values": {"filled_shells": {"C 2p": {"electrons_per_atom": 2.8, "centre_eV": -4.31, "lower_mark_eV": -9.0, "upper_mark_eV": -0.6}, "H 1s": {"electrons_per_atom": 0.7, "centre_eV": -5.48, "lower_mark_eV": -9.4, "upper_mark_eV": -2.6}, "O 2p": {"electrons_per_atom": 4.7, "centre_eV": -3.29, "lower_mark_eV": -7.6, "upper_mark_eV": -0.7}, "N 2p": {"electrons_per_atom": 3.7, "centre_eV": -5.26, "lower_mark_eV": -10.2, "upper_mark_eV": -0.6}}, "shares_within_0.3_eV_of_the_valence_band_top_percent": {"C 2p": 88, "O 2p": 7, "N 2p": 3, "H 1s": 1, "the rest": 1}, "shares_within_0.3_eV_of_the_conduction_band_bottom_percent": {"C 2p": 87, "O 2p": 3, "H 1s": 1, "N 2p": 1, "the rest": 8}, "shares_of_the_highest_filled_state_percent": {"C 2p": 97, "O 2p": 2, "the rest": 1}, "shares_of_the_lowest_empty_state_percent": {"C 2p": 85, "O 2p": 3, "N 2p": 1, "H 1s": 1, "the rest": 10}}, "structure": {"cell": {"a": 7.435, "b": 7.573, "c": 13.365, "alpha": 89.36, "beta": 77.21, "gamma": 87.23}, "sites": [["C", "2i", -0.0001, 0.3678, 0.3766], ["C", "2i", 0.0377, 0.7336, 0.0506], ["C", "2i", 0.0932, 0.5707, 0.891], ["C", "2i", 0.0549, 0.199, 0.3374], ["C", "2i", 0.0815, 0.5537, 0.0948], ["C", "2i", 0.1266, 0.4991, 0.3661], ["C", "2i", 0.2547, 0.4755, 0.9239], ["C", "2i", 0.2377, 0.1628, 0.2877], ["C", "2i", 0.2496, 0.4702, 0.0239], ["C", "2i", 0.2778, 0.2209, 0.6551], ["C", "2i", 0.3093, 0.463, 0.3152], ["C", "2i", 0.305, 0.9753, 0.2507], ["C", "2i", 0.3577, 0.2563, 0.5532], ["C", "2i", 0.3643, 0.2956, 0.2761], ["C", "2i", 0.3506, 0.8669, 0.4218], ["C", "2i", 0.3833, 0.1419, 0.719], ["C", "2i", 0.3994, 0.9837, 0.1425], ["C", "2i", 0.4301, 0.8994, 0.3189], ["C", "2i", 0.4637, 0.9943, 0.0509], ["C", "2i", 0.4563, 0.789, 0.4852], ["H", "2i", 0.0425, 0.9053, 0.6539], ["H", "2i", 0.1282, 0.6066, 0.8101], ["H", "2i", 0.0847, 0.63, 0.3966], ["H", "2i", -0.0198, 0.149, 0.0831], ["H", "2i", 0.1422, 0.6036, 0.5838], ["H", "2i", 0.0948, 0.8765, 0.2045], ["H", "2i", 0.1068, 0.5763, 0.1707], ["H", "2i", 0.1327, 0.2533, 0.6852], ["H", "2i", 0.2057, 0.9027, 0.4517], ["H", "2i", 0.2756, 0.316, 0.503], ["H", "2i", 0.3654, 0.4136, 0.8666], ["H", "2i", 0.3196, 0.115, 0.7984], ["H", "2i", 0.3569, 0.4046, 0.0559], ["H", "2i", 0.4078, 0.5659, 0.3069], ["H", "2i", 0.3955, 0.7664, 0.5656], ["H", "2i", 0.5067, 0.266, 0.2367], ["O", "2i", -0.003, 0.8689, 0.1042], ["O", "2i", 0.1564, 0.8611, 0.2626], ["N", "2i", 0.05, 0.7344, 0.9494]], "relaxed_in": "r²SCAN+rVV10", "starting_structure": "a measured one from the Crystallography Open Database"}, "ground_state": {"method": "r²SCAN+rVV10", "program": "our DFT code", "energy_above_hull_meV_per_atom": 249, "magnetic_order": "none"}, "notes_on_the_results": {"notes": ["What a shell has below the lowest energy that is counted, as in the 2s bands of N, O and F, is left out, so its count can be short. That limit may run through a band here, so the marks and centres of N 2p may depend on it.", "The remaining notes are on the crystal's structure and ground state.", "Its volume ends 7% smaller than in the measured structure from which it began. The calculation leaves out thermal and zero-point expansion."]}, "run_times": {"this_property": ["Our DFT code, r²SCAN+rVV10 single point with density of states (78 atoms, 48 k-points, 320-point k-mesh for the density of states): 6.0 min on 16 vCPUs (Intel Xeon)."]}}